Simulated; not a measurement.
{"formula": "PbMnInBr5", "space_group": "C2/c", "property": "orbital make-up of the electronic states", "method": {"name": "r²SCAN+U+rVV10 (U = 1.7 eV on Mn), with Löwdin's projections of the states", "program": "our DFT code", "known_error": "In our tests on eleven compounds of Cr to Ni, VASP's U, which acts on other orbitals than our DFT code's, gave the d states 1 to 9 points more of the valence edge, in one made the lowest empty state another band's, and moved the d states' centre up by up to 0.4 eV and the anion's p down by up to 0.6 in the five where those were compared, while another choice of orbitals often changes a share by 10 to 60% of itself."}, "notes": ["Our DFT code projects the states on free atoms' orbitals, made orthogonal by Löwdin's method, and our own script averages over energy, so counts and shares are approximate.", "A shell's centre is the mean energy of the middle 80% of its filled states, over all its element's atoms, and its marks are the means around their 10% and 90% points. Its count includes its share of the bonds, so a formally empty shell has one too.", "Energies are from the valence-band top, and states are counted down to −12 eV, or −17 for Pb 6s, Pb 6p, In 5s, In 5p and Br 4p. A shell may have gaps between its marks, so its centre is a mean and needn't be a level. Weight in a distant band can pull a mark far out, and the centre too.", "The U lowers the filled states of the shell that it acts on and raises the empty ones, so these figures depend on its size.", "The shares of the highest filled and the lowest empty state are means over any states that are degenerate with them. Those within 0.3 eV can differ, since a flatter band nearby can outweigh that state.", "The rest of the states lies in shells that aren't named, such as most elements' outer s, or in no orbital, as between the atoms. Most metals' empty p shells aren't projected on, so their neighbours' counts and shares take in part of that weight.", "These states are calculated without spin–orbit coupling, which would split Br 4p, In 5p and Pb 6p.", "The remaining notes are on the crystal's structure and ground state.", "In our tests on five chlorides and bromides, the gap in r²SCAN with a U was up to 1.5 eV too narrow.", "With spin–orbit coupling a gap in r²SCAN+U+rVV10 is usually too narrow, so it needn't be nearer the real one than the gap without.", "r²SCAN+U+rVV10 can choose the wrong magnetic order, or give one to a crystal that really has none."], "values": {"filled_shells": {"Pb 6s": {"electrons_per_atom": 2.0, "centre_eV": -6.66, "lower_mark_eV": -8.1, "upper_mark_eV": -0.8}, "Pb 6p": {"electrons_per_atom": 1.4, "centre_eV": null, "lower_mark_eV": null, "upper_mark_eV": -1.7}, "Mn 3d": {"electrons_per_atom": 5.2, "centre_eV": -3.42, "lower_mark_eV": -4.2, "upper_mark_eV": -1.2}, "In 5s": {"electrons_per_atom": 2.0, "centre_eV": -1.99, "lower_mark_eV": -4.1, "upper_mark_eV": -0.1}, "In 5p": {"electrons_per_atom": 0.8, "centre_eV": null, "lower_mark_eV": null, "upper_mark_eV": -1.4}, "Br 4p": {"electrons_per_atom": 5.5, "centre_eV": -2.03, "lower_mark_eV": -3.7, "upper_mark_eV": -0.8}}, "shares_within_0.3_eV_of_the_valence_band_top_percent": {"Br 4p": 54, "In 5s": 38, "Pb 6s": 2, "Mn 3d": 2, "In 5p": 1, "Pb 6p": 1, "the rest": 1}, "shares_within_0.3_eV_of_the_conduction_band_bottom_percent": {"Pb 6p": 40, "In 5p": 32, "Mn 3d": 8, "Br 4p": 7, "the rest": 13}, "shares_of_the_highest_filled_state_percent": {"Br 4p": 53, "In 5s": 41, "Pb 6s": 2, "Mn 3d": 1, "In 5p": 1, "the rest": 1}, "shares_of_the_lowest_empty_state_percent": {"In 5p": 42, "Pb 6p": 35, "Br 4p": 5, "Mn 3d": 3, "the rest": 14}}, "structure": {"cell": {"a": 9.375, "b": 12.77, "c": 10.219, "beta": 112.75}, "sites": [["Pb", "4a", 0, 0, 0], ["Mn", "4e", 0, 0.3199, 0.25], ["In", "4e", 0, 0.6464, 0.25], ["Br", "4e", 0, 0.888, 0.25], ["Br", "8f", 0.1377, 0.2094, 0.1321], ["Br", "8f", 0.1733, 0.4286, 0.4574]], "relaxed_in": "r²SCAN+U+rVV10 (U = 1.7 eV on Mn)", "starting_structure": "a calculated one from the Alexandria database"}, "ground_state": {"method": "r²SCAN+U+rVV10", "program": "our DFT code", "energy_above_hull_meV_per_atom": 87, "magnetic_order": "antiferromagnetic"}, "notes_on_the_results": {"notes": ["Part of Pb 6p lies far down, among the s bands, which pull its lower mark down to −14.3 eV, and can pull its centre too, which comes out at −4.11 eV, so neither is given as a value.", "Part of In 5p lies far down, among the s bands, which pull its lower mark down to −14.4 eV, and can pull its centre too, which comes out at −4.27 eV, so neither is given as a value."]}, "run_times": {"this_property": ["Our DFT code, r²SCAN+U+rVV10 single point with density of states (16 atoms, 48 k-points, 384-point k-mesh for the density of states, spin-polarised): 4.6 min on 16 vCPUs (Intel Xeon)."]}}